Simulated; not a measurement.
{"step": "H2O* + F* → HF* + OH*", "face": "θ-CuAl₂(101)", "about": "Part of a network of reactions for the thermal atomic layer deposition of CuAl2 on itself. The slab was cut from the crystal at rev-vdW-DF2's lattice (a = 6.044, c = 4.870 Å), and is 6.3 Å thick, with its lowest 42% of atoms held and Al and Cu outermost. In rev-vdW-DF2 its surface energy is 20% above that of the lowest face that was tried, (001), at chemical potentials midway between those of the film's equilibria with its two neighbouring solids. In rev-vdW-DF2's tests of this slab with Cl, CO and an adatom, a finer k-mesh than the energies' moved an energy of adsorption by up to 0.03 eV (2.5%), a wider cell (where the site was the same) by 0.01 eV (1.1%), and more held layers by 0.11 eV (10.4%), where the percentages are of those energies' mean size. By rev-vdW-DF2's static energies this ending would take up more Al even at the film's Al-poor limit, so a lone fragment here binds to a face that would probably be partly covered. The film is taken to be this form of the crystal, though it may grow in another, or be amorphous.", "method": "Plane-wave PAW DFT in our DFT code. rev-vdW-DF2 made the structures and vibrations, from starts that learned potentials proposed, and r²SCAN+rVV10, optB88-vdW and RPBE are single points on those structures. optB88-vdW is close kin to rev-vdW-DF2, so their agreement shows little, and RPBE has no dispersion, so it binds large fragments too weakly. A star marks what is adsorbed. Each fragment is alone in its cell on a clean face, where a film that grows is crowded and rough. Energies are electronic, with no zero-point energy unless they say so. The slab is Al48Cu24, with its lowest 30 atoms held, in a cell of 1.41 nm² by 22.5 Å, with a dipole correction. Its k-mesh is 2×2 shifted for structures and 3×3 shifted for energies, which are extrapolated from a Gaussian smearing of 0.2 eV. Each energy had a search for lower electronic states. rev-vdW-DF2's also tested for a magnet, and the other methods have spin only where it found one. Wavenumbers are with the slab held still, so by the reduced mass the stretch of a bond to one of its atoms is too low, by up to about half where that atom is much the lighter. Reactants and products are each at their lowest found, and apart, from runs that aren't among those timed here. Atoms count as bonded within 1.22 times the sum of their covalent radii plus 0.1 Å, and hollows of different stacking aren't told apart.", "search": "The learned potential PET-MAD began 18 scans and 40 guesses with the bonds half made, and refined the lowest, which it also tried at 24 other places. Another learned potential climbed from 32 copies of the lowest tops. DFT tried 4 of the lowest paths, and a lower one may exist. Moves between sites and conformers are taken to be faster than the step. One calculator jumped between all these structures, which is the likely cause of any warning on its trajectory's energy.", "known_errors": ["Against 15 barriers of small molecules on Ru, Rh, Ir and NiAl, derived from measurements (three are those of functionals that match molecular beams, one of them RPBE), the mean absolute error was 0.41 eV (46% of the mean size) in rev-vdW-DF2, 0.50 (55%) in r²SCAN+rVV10, 0.35 (39%) in optB88-vdW and 0.16 (18%) in RPBE. On average rev-vdW-DF2 put the 7 from the gas 0.56 eV (77%) too low, the 5 splittings on the surface 0.29 eV (31%) too low and the 3 recombinations 0.28 eV (22%) too high. In rev-vdW-DF2, 29 differences between them of over 0.2 eV (0.87 on average) were 58% off, and 86% had the right sign. So rev-vdW-DF2 missed our pass mark (0.2 eV and 25%, with differences under 50% off and 85% right in sign). RPBE met it. Trends between faces are barely tested. No measured case had a halogen, a precursor or a large ligand, or was on Mo or a silicide.", "A random 162 steps were searched again on PET-MAD alone, about three times as hard and from another seed. In rev-vdW-DF2 its top was over 0.1 eV lower (about 14% of a typical barrier) in 24, and that much higher in 11. Only 10 of the lower ones were converged saddles that lead to the products, and those were at most 0.5 eV lower.", "As a test of the program alone, VASP made r²SCAN+rVV10 single points on the same structures for 1099 steps of smaller fragments without spin. Its barriers differed from our DFT code's by a mean 0.004 eV (0.6% of their mean size), and by at most 0.03."], "outcome": "The top is a saddle that was converged on DFT's forces, with a negative curvature along its mode. DFT relaxations from its two sides gave the structures before and after it. Those could stop at 0.05 eV/Å, so either may be a shelf and no true minimum.", "top_above_the_reactants_eV": {"rev-vdW-DF2": 0.71, "r²SCAN+rVV10": 0.76, "optB88-vdW": 0.7, "RPBE": 0.65, "range": "0.11 eV, 16% of their mean size (0.06 eV without RPBE)"}, "reaction_energy_eV": {"rev-vdW-DF2": 0.65, "r²SCAN+rVV10": 0.72, "optB88-vdW": 0.66, "RPBE": 0.65, "range": "0.07 eV, 10% of their mean size (0.07 eV without RPBE)", "signs": "agree"}, "rates": {"about": "By transition-state theory, at kT/h over the highest in free energy of the top and the two sides, with no tunnelling, diffusion or count of equivalent paths. Where two fragments meet, a constant is per site, and is to be multiplied by both coverages. The adsorbate's atoms vibrate harmonically on a rigid slab, with imaginary modes and those under 50 cm⁻¹ raised to that, which understates the entropy of what is loosely bound.", "°C": [200, 300, 400], "forward": {"rev-vdW-DF2_zero_point_change_to_the_top_eV": -0.06, "rev-vdW-DF2_prefactor_over_the_top_at_300_°C_per_s": "3.4e+13", "log10_rate_constant_per_s": {"rev-vdW-DF2": [6.4, 7.7, 8.7], "r²SCAN+rVV10": [5.9, 7.3, 8.3], "optB88-vdW": [6.5, 7.8, 8.7], "RPBE": [7.0, 8.2, 9.1], "range": [1.1, 0.9, 0.8], "range_without_RPBE": [0.6, 0.5, 0.4]}}, "backward": {"rev-vdW-DF2_zero_point_change_to_the_top_eV": 0.0, "rev-vdW-DF2_prefactor_over_the_top_at_300_°C_per_s": "1.4e+13", "log10_rate_constant_per_s": {"rev-vdW-DF2": [12.5, 12.6, 12.7], "r²SCAN+rVV10": [12.7, 12.8, 12.9], "optB88-vdW": [12.6, 12.8, 12.8], "RPBE": [13.0, 13.1, 13.1], "range": [0.5, 0.5, 0.4], "range_without_RPBE": [0.2, 0.2, 0.2]}}}, "in_rev-vdW-DF2": {"apart": {"H2O*": "O to 1 Al", "F*": "F to 1 Al", "HF*": "no bond to the slab", "OH*": "O to 1 Al and 1 Cu"}, "along_the_path": {"before": {"eV_against_the_top_on_the_structures_mesh": -0.84, "parting_O1–H2_Å": 1.03, "forming_H2–F4_Å": 1.46, "bonded": "O to 1 Al; F to 1 Al"}, "top": {"eV_against_the_top_on_the_structures_mesh": 0.0, "parting_O1–H2_Å": 2.5, "forming_H2–F4_Å": 0.94, "bonded": "O to 1 Al and 1 Cu"}, "after": {"eV_against_the_top_on_the_structures_mesh": -0.17, "parting_O1–H2_Å": 3.25, "forming_H2–F4_Å": 0.96, "bonded": "O to 1 Al and 1 Cu"}}, "at_the_top": {"bonds_to_the_slab_Å": {"O1–Al(s)": [1.77], "O1–Cu(s)": [2.19]}, "own_bonds_Å": {"O1–H3": 0.97, "H2–F4": 0.94}, "bader_charge_e": -0.87, "bader_charges_e": {"O1": -1.39, "H2": 0.67, "H3": 0.57, "F4": -0.73}, "work_function_eV": {"clean": 4.6, "with_it": 4.74}, "d_band_centre_of_the_bonded_atoms_when_clean_eV": -3.3, "largest_move_of_a_slab_atom_Å": 0.28, "wavenumbers_cm-1": "316i 5i 42 74 112 214 306 435 542 699 3681 3757", "structure_Å": "O1 0.00 0.00 1.18; H2 1.75 1.59 2.00; H3 -0.31 -0.16 2.09; F4 1.61 1.92 2.87; Cu(s) 0.51 -1.55 -0.27; Al(s) -0.89 0.88 -0.08"}}, "notes_on_the_results": {"doubts": ["The minimum just before the top, with the reactants side by side, lies 0.14 eV below them apart, so the barrier from there is that much higher."]}, "run_times": ["a search for a fragment's poses with the learned potential PET-MAD (75 atoms): 125 s on 16 vCPUs (AMD EPYC).", "a search for a step's saddles with the learned potential PET-MAD (76 atoms): 2,485 s on 16 vCPUs (AMD EPYC).", "rev-vdW-DF2 search for a saddle and its ends in our DFT code, with the learned potential PET-MAD choosing the steps, 2 runs (76 atoms): 701 to 801 s each on 16 vCPUs (AMD EPYC).", "rev-vdW-DF2 relaxation of a slab in our DFT code (72 atoms): 53 s on 16 vCPUs (Intel Xeon).", "rev-vdW-DF2 single point on a slab in our DFT code, with a search for lower electronic states, 3 runs (72 to 76 atoms): 18 to 285 s each on 16 vCPUs (AMD EPYC, Intel Xeon).", "r²SCAN+rVV10 single point on a slab in our DFT code, with a search for lower electronic states, 2 runs (72 to 76 atoms): 105 to 152 s each on 16 vCPUs (AMD EPYC, Intel Xeon).", "optB88-vdW single point on a slab in our DFT code, with a search for lower electronic states, 2 runs (72 to 76 atoms): 28 to 58 s each on 16 vCPUs (AMD EPYC).", "RPBE single point on a slab in our DFT code, with a search for lower electronic states, 2 runs (72 to 76 atoms): 21 to 92 s each on 16 vCPUs (AMD EPYC, Intel Xeon).", "searches for saddles and their ends with a learned potential, and not DFT (76 atoms): 54 s on one shared H100.", "rev-vdW-DF2 force constants of an adsorbate by finite differences in our DFT code (76 atoms): 238 s on 16 vCPUs (AMD EPYC)."]}